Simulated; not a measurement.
{"formula": "Mn2GaCr3Se8", "space_group": "R-3m", "property": "Bader charges", "method": {"name": "r²SCAN, with Bader's analysis of the density", "program": "our DFT code", "known_error": "In our tests on over 100 crystals, our DFT code's and VASP's mean charges of an element differed by 0.01 e in the median, and by about 0.3 e at most, in perchlorates, where our DFT code's match a calculation with all the electrons."}, "notes": ["A Bader charge is not an oxidation state: in a salt it's usually smaller, and in an alloy it also counts how the atoms share the space.", "Our own script averages the atoms' charges, and gives any maximum of the density on a bond between two like atoms of a non-metal or metalloid to those atoms.", "The remaining notes are on the crystal's structure and ground state.", "r²SCAN can choose the wrong magnetic order, or give one to a crystal that really has none."], "caution": "The crystal's structure or ground state is in some doubt; see the notes after the results.", "structure": {"cell": {"a": 7.552, "c": 18.51}, "sites": [["Mn", "6c", 0, 0, 0.3757], ["Ga", "3a", 0, 0, 0], ["Cr", "9d", 0.5, 0, 0.5], ["Se", "6c", 0, 0, 0.2387], ["Se", "18h", 0.1536, 0.8464, 0.0881]], "relaxed_in": "r²SCAN", "starting_structure": "a calculated one, made by putting other elements into a structure from the Materials Project or the Crystallography Open Database and relaxing it with the learned potential PET-OMat"}, "values": {"mean_charges_e": {"Mn": 1.14, "Ga": 1.15, "Cr": 1.28, "Se": -0.91}, "mean_basin_volumes_Å3": {"Mn": 15.4, "Ga": 12.0, "Cr": 10.9, "Se": 28.7}}, "ground_state": {"method": "r²SCAN", "program": "our DFT code", "energy_above_hull_meV_per_atom": 32, "magnetic_order": "antiferromagnetic"}, "notes_on_the_results": {"notes": ["The remaining notes are on the crystal's structure and ground state.", "Without a U, the gap in r²SCAN of a compound with moments on an open d shell can be several times too narrow."]}, "run_times": {"this_property": ["Our DFT code, r²SCAN single point with Bader charges (28 atoms, 200 k-points, spin-polarised): 75 s on 16 vCPUs (AMD EPYC)."]}}